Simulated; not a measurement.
{"material": "Ti on BeTe(110)", "family": "semiconductors under one contact", "design": {"semiconductor": "BeTe", "face": "(110)", "contact": "Ti"}, "name": "Ti on BeTe(110)", "semiconductor": "BeTe", "semiconductor_face": "(110)", "contact": "Ti", "contact_structure": "hcp", "contact_space_group": "P6_3/mmc", "spin": "none, so any magnetic order is left out", "terminating_element": null, "segregated_element": null, "method": "Periodic cells of alternating semiconductor and contact, each with two interfaces and its own orientation of the contact, which takes the strain. The learned potential PET-MAD chose each cell's endings and arrangement. Our DFT code then relaxed all but the semiconductor's middle in r²SCAN (PAW, 480 eV). A barrier joins r²SCAN's Fermi level to the bulk's HSE06 band edges through the electrostatic potential in that middle, with spin–orbit coupling in the valence edge. It and the interface energy are means of the cell's two interfaces. The interface energy is against the bulk semiconductor and the strained contact, whose strain energy is the learned potential's, at the chemical potentials given, which are in the middle of any range that is left free, and against the pure element for any added atoms. That with no reservoir has each cell at the potentials that favour it least, of those that the two crystals allow. A relaxation has settled once its forces are under 0.12 eV/Å and the next step promises under 0.03 eV, or once they are under 0.35 eV/Å and two steps have gained under 0.03 eV.", "check_against_measurements": {"summary": "The calculated electron barriers were compared with 84 published values, for cleanly laid metals and a few silicides on 16 semiconductors, and their difference between two semiconductors under one contact was 0.42 eV off (root mean square), or 0.38 eV without two partly finished cases. Diamond, SiC, GaN and ZnO were then set aside, as their barriers had been 0.6 to 1.2 eV off in separate checks of changing the contact, and on the other eleven it was 0.30 eV off, against 0.58 eV for predicting none, with barriers that were 0.16 eV too low on average, and nearly 0.4 eV on ZnS, ZnTe and CdTe. The difference between two contacts on one III–V crystal was worse than predicting none, and so was that between two nitrides or other such compounds on Si or Ge. On Ge, counting a later comparison, six of the seven contacts that were calculated under 0.35 eV measure 0.49 to 0.60. The ordered alloys, InAs, GaSb, AlSb, AlP, BP, BAs, BeTe, CdSe, the polar faces of CdS, compound contacts on any of these but Si and Ge, hole barriers, interface energies and the effect of changing the face are unchecked.", "properties": {"electron barrier": {"bar": "missed, with an error in a change of 0.42 eV, against a bar of 0.40 and 1.50 for predicting no change, once two partly finished cases are counted", "least_change_taken_as_resolved": "0.45 eV"}}, "failed": {"a barrier's change between two contacts on one III–V crystal": "an error in a change of 0.22 eV, against a bar of 0.40 and 0.17 for predicting no change", "a barrier's change between two nitrides or other such compounds on Si or Ge": "an error in a change of 0.36 eV, against a bar of 0.40 and 0.26 for predicting no change"}}, "notes": ["every interface is clean and at 0 K; the search lets the outer 3 to 4 Å of each crystal mix, which for a reactive metal can take up most or all of the contact, as that may be only 11 Å thick", "the search is short and can miss the lowest arrangement, and the barriers have no image lowering or band bending", "the k-mesh is shifted to leave out the zone's centre, so states at a band's very edge aren't sampled; a negative barrier means that the Fermi level lies in the band, and its size is rough", "VASP supplied the band edges' small steps from the k-mesh to the true extrema, and the spin–orbit shift"], "caution": "Some of these results are doubtful; see the notes after them.", "electron_barrier_eV": 1.36, "hole_barrier_eV": 1.05, "hse06_band_gap_eV": 2.41, "interface_energy_J_per_m2": 0.12, "interface_energy_with_no_reservoir_J_per_m2": 0.49, "values_are": "means over the cells", "cells_without_a_result": 0, "barrier_standard_error_eV": 0.16, "barrier_standard_error_is": "from these cells' scatter", "chemical_potentials_against_the_elements_eV": {"Be": -0.47, "Te": -0.47, "Ti": 0.0}, "cells": [{"contact_face": "(10-11)", "contact_strains_percent": [0.9, -3.6], "area_angstrom2": 90.6, "formula": "Be53Te63Ti69", "electron_barrier_eV": 1.67, "hole_barrier_eV": 0.73, "interface_energy_J_per_m2": 0.08, "rough_electron_barriers_at_the_semiconductors_upper_and_lower_faces_from_the_field_in_its_middle_eV": [1.99, 1.36], "k_mesh": [4, 2, 1], "largest_force_eV_per_angstrom": 0.071, "relaxation_settled": true, "thickest_mixed_layer_angstrom": 1.5, "contact_atoms": 69, "contact_atoms_over_3.6_angstrom_from_the_semiconductors": 41, "structure_from_the_learned_potential": {"lattice_angstrom": [[4.002, 5.66, 0.0], [-12.007, 5.66, 0.0], [-0.152, 0.799, 44.104]], "species": ["Ti", "Ti", "Ti", "Ti", "Ti", "Ti", "Ti", "Ti", "Ti", "Ti", "Ti", "Ti", "Ti", "Ti", "Ti", "Ti", "Ti", "Ti", "Ti", "Ti", "Ti", "Ti", "Ti", "Te", "Te", "Te", "Be", "Te", "Te", "Ti", "Te", "Te", "Be", "Te", "Te", "Be", "Be", "Be", "Te", "Te", "Te", "Te", "Be", "Be", "Be", "Be", "Be", "Be", "Be", "Be", "Te", "Te", "Te", "Te", "Te", "Te", "Te", "Te", "Be", "Be", "Be", "Be", "Te", "Te", "Te", "Te", "Be", "Be", "Be", "Be", "Te", "Te", "Te", "Te", "Be", "Be", "Be", "Be", "Te", "Te", "Te", "Te", "Be", "Be", "Be", "Be", "Te", "Te", "Te", "Te", "Be", "Be", "Be", "Be", "Te", "Te", "Te", "Te", "Be", "Be", "Be", "Be", "Te", "Te", "Te", "Te", "Be", "Be", "Be", "Be", "Te", "Te", "Te", "Te", "Be", "Be", "Be", "Be", "Be", "Be", "Be", "Te", "Te", "Te", "Be", "Te", "Be", "Be", "Te", "Be", "Be", "Te", "Te", "Te", "Te", "Te", "Te", "Ti", "Te", "Te", "Ti", "Te", "Ti", "Ti", "Ti", "Ti", "Ti", "Ti", "Ti", "Ti", "Ti", "Ti", "Ti", "Ti", "Ti", "Ti", "Ti", "Ti", "Ti", "Ti", "Ti", "Ti", "Ti", "Ti", "Ti", "Ti", "Ti", "Ti", "Ti", "Ti", "Ti", "Ti", "Ti", "Ti", "Ti", "Ti", "Ti", "Ti", "Ti", "Ti", "Ti", "Ti", "Ti", "Ti", "Ti"], "cartesian_positions_angstrom": [[-9.734, 4.946, -19.007], [-3.692, 1.984, -18.828], [-5.005, 7.685, -18.765], [-4.522, 5.018, -18.747], [-10.318, 7.737, -18.662], [-0.916, 1.406, -18.684], [-8.242, 9.781, -18.672], [-2.306, 6.985, -18.549], [-7.71, 6.985, -18.56], [1.133, 4.89, -18.243], [-7.177, 4.049, -18.271], [-1.844, 4.13, -18.21], [-6.327, 8.871, -16.655], [-2.333, 1.691, -16.604], [-4.83, 3.388, -16.592], [-6.303, 5.824, -16.484], [-9.044, 5.679, -16.483], [0.102, 2.93, -16.395], [-0.731, 6.081, -16.423], [-3.593, 6.34, -16.387], [-7.882, 11.317, -16.419], [-9.031, 8.578, -16.405], [-3.713, 9.171, -15.567], [-2.316, 4.033, -15.318], [1.608, 5.051, -15.245], [-1.78, 7.582, -14.318], [-7.863, 5.719, -14.274], [-10.332, 7.154, -14.239], [-5.754, 7.31, -14.204], [-6.192, 10.074, -14.181], [-7.968, 4.37, -12.144], [-8.051, 9.84, -12.05], [-1.853, 8.551, -11.994], [-0.025, 4.307, -12.021], [-3.97, 4.372, -12.021], [-6.002, 8.518, -11.92], [1.882, 2.861, -11.917], [-2.013, 3.193, -11.468], [-1.997, 7.101, -10.038], [-10.027, 7.041, -10.028], [-1.997, 1.359, -9.983], [-5.969, 7.078, -10.004], [-8.0, 11.272, -10.017], [-8.002, 5.721, -10.004], [-0.017, 5.636, -9.997], [-3.971, 5.645, -9.981], [-1.983, 8.495, -8.012], [-10.022, 8.484, -8.0], [-1.994, 2.819, -7.983], [-6.004, 8.506, -7.99], [-7.994, 4.254, -8.04], [-8.01, 9.887, -8.009], [-0.005, 4.24, -7.991], [-3.989, 4.245, -7.987], [-6.004, 7.075, -6.004], [-2.001, 7.075, -6.004], [-10.006, 7.075, -6.004], [-2.001, 1.415, -6.004], [-8.005, 5.66, -6.004], [-4.002, 5.66, -6.004], [0.0, 0.0, -6.004], [0.0, 5.66, -6.004], [-8.005, 4.245, -4.002], [-4.002, 4.245, -4.002], [-8.005, 9.905, -4.002], [0.0, 4.245, -4.002], [-6.004, 8.49, -4.002], [-6.004, 2.83, -4.002], [2.001, 2.83, -4.002], [-2.001, 2.83, -4.002], [-6.004, 7.075, -2.001], [-2.001, 7.075, -2.001], [-10.006, 7.075, -2.001], [-2.001, 1.415, -2.001], [-8.005, 5.66, -2.001], [-4.002, 5.66, -2.001], [0.0, 0.0, -2.001], [0.0, 5.66, -2.001], [-8.005, 4.245, 0.0], [-4.002, 4.245, 0.0], [-8.005, 9.905, 0.0], [0.0, 4.245, 0.0], [-6.004, 8.49, 0.0], [-6.004, 2.83, 0.0], [2.001, 2.83, 0.0], [-2.001, 2.83, 0.0], [-6.004, 7.075, 2.001], [-2.001, 7.075, 2.001], [-10.006, 7.075, 2.001], [-2.001, 1.415, 2.001], [-8.005, 5.66, 2.001], [-4.002, 5.66, 2.001], [0.0, 0.0, 2.001], [0.0, 5.66, 2.001], [-8.005, 4.245, 4.002], [-4.002, 4.245, 4.002], [-8.005, 9.905, 4.002], [0.0, 4.245, 4.002], [-6.004, 8.49, 4.002], [-6.004, 2.83, 4.002], [2.001, 2.83, 4.002], [-2.001, 2.83, 4.002], [-6.004, 7.075, 6.004], [-2.001, 7.075, 6.004], [-10.006, 7.075, 6.004], [-2.001, 1.415, 6.004], [-8.005, 5.66, 6.004], [-4.002, 5.66, 6.004], [0.0, 0.0, 6.004], [0.0, 5.66, 6.004], [-8.003, 9.917, 7.972], [-8.004, 4.242, 8.001], [-0.004, 4.249, 8.017], [-4.011, 4.244, 8.017], [-6.008, 8.501, 7.98], [-10.003, 8.504, 8.01], [-2.004, 2.831, 8.017], [-2.011, 8.478, 8.027], [-7.998, 11.364, 9.951], [-4.016, 5.704, 9.989], [-8.042, 5.652, 10.016], [-6.022, 7.06, 9.982], [-9.996, 7.107, 10.017], [-2.017, 1.408, 10.014], [0.017, 5.582, 10.096], [-1.992, 7.041, 10.049], [-6.018, 8.906, 11.472], [-1.926, 2.946, 11.889], [-7.997, 10.057, 11.953], [-2.108, 8.588, 11.915], [-9.934, 8.604, 11.962], [-4.02, 4.262, 12.005], [-8.036, 4.352, 12.068], [0.043, 4.296, 12.163], [-9.293, 7.52, 14.208], [-2.199, 1.914, 14.291], [-2.279, 7.45, 14.306], [-4.319, 3.723, 14.74], [-5.965, 5.843, 15.365], [-7.191, 10.504, 15.428], [-0.268, 7.019, 16.241], [0.506, 4.222, 16.24], [-8.727, 5.853, 16.379], [-2.986, 9.047, 16.55], [-8.982, 8.754, 16.54], [2.574, 6.136, 16.528], [-3.342, 6.091, 16.556], [-5.687, 8.439, 16.593], [-2.213, 3.432, 16.633], [-6.044, 5.52, 18.206], [-7.257, 10.811, 18.223], [-0.018, 2.387, 18.337], [-0.927, 5.395, 18.439], [-1.393, 8.155, 18.53], [-6.997, 8.071, 18.643], [-8.605, 4.422, 18.686], [-2.764, 1.678, 18.736], [-4.061, 7.354, 18.8], [1.988, 4.461, 18.758], [-3.489, 4.542, 18.889], [-9.426, 7.156, 18.883], [-1.522, 3.53, 20.649], [-2.21, 6.344, 20.823], [-6.835, 3.552, 20.726], [-7.527, 6.346, 20.792], [-8.238, 9.201, 20.754], [-0.826, 0.697, 20.568], [-4.197, 2.712, 21.171], [-4.895, 5.554, 21.089], [-5.506, 8.405, 21.106], [-10.19, 5.491, 21.007], [1.102, 2.765, 21.002], [0.476, 5.557, 21.027], [-2.968, 4.625, 23.101], [-3.688, 7.425, 23.012], [-8.321, 4.6, 23.036], [-9.062, 7.515, 22.953], [2.285, 4.652, 22.994], [-2.309, 1.732, 22.941], [-5.673, 3.823, 23.354], [-6.388, 6.679, 23.358], [-6.983, 9.487, 23.263], [0.332, 1.036, 23.152], [-0.312, 3.867, 23.309], [-0.947, 6.588, 23.427]]}, "structure_relaxed_in_r2scan": {"lattice_angstrom": [[4.002, 5.66, 0.0], [-12.007, 5.66, 0.0], [-0.222, 0.751, 44.031]], "species": ["Ti", "Ti", "Ti", "Ti", "Ti", "Ti", "Ti", "Ti", "Ti", "Ti", "Ti", "Ti", "Ti", "Ti", "Ti", "Ti", "Ti", "Ti", "Ti", "Ti", "Ti", "Ti", "Ti", "Te", "Te", "Te", "Be", "Te", "Te", "Ti", "Te", "Te", "Be", "Te", "Te", "Be", "Be", "Be", "Te", "Te", "Te", "Te", "Be", "Be", "Be", "Be", "Be", "Be", "Be", "Be", "Te", "Te", "Te", "Te", "Te", "Te", "Te", "Te", "Be", "Be", "Be", "Be", "Te", "Te", "Te", "Te", "Be", "Be", "Be", "Be", "Te", "Te", "Te", "Te", "Be", "Be", "Be", "Be", "Te", "Te", "Te", "Te", "Be", "Be", "Be", "Be", "Te", "Te", "Te", "Te", "Be", "Be", "Be", "Be", "Te", "Te", "Te", "Te", "Be", "Be", "Be", "Be", "Te", "Te", "Te", "Te", "Be", "Be", "Be", "Be", "Te", "Te", "Te", "Te", "Be", "Be", "Be", "Be", "Be", "Be", "Be", "Te", "Te", "Te", "Be", "Te", "Be", "Be", "Te", "Be", "Be", "Te", "Te", "Te", "Te", "Te", "Te", "Ti", "Te", "Te", "Ti", "Te", "Ti", "Ti", "Ti", "Ti", "Ti", "Ti", "Ti", "Ti", "Ti", "Ti", "Ti", "Ti", "Ti", "Ti", "Ti", "Ti", "Ti", "Ti", "Ti", "Ti", "Ti", "Ti", "Ti", "Ti", "Ti", "Ti", "Ti", "Ti", "Ti", "Ti", "Ti", "Ti", "Ti", "Ti", "Ti", "Ti", "Ti", "Ti", "Ti", "Ti", "Ti", "Ti", "Ti"], "cartesian_positions_angstrom": [[-9.684, 4.955, -18.949], [-3.68, 2.041, -18.841], [-4.98, 7.711, -18.776], [-4.434, 5.058, -18.795], [-10.302, 7.72, -18.641], [-0.911, 1.393, -18.664], [-8.251, 9.757, -18.621], [-2.288, 7.011, -18.529], [-7.672, 7.009, -18.508], [1.117, 4.928, -18.235], [-7.073, 4.09, -18.392], [-1.814, 4.124, -18.205], [-6.346, 8.815, -16.62], [-2.341, 1.707, -16.582], [-4.792, 3.417, -16.615], [-6.299, 5.788, -16.487], [-9.083, 5.689, -16.428], [0.128, 2.922, -16.409], [-0.738, 6.092, -16.415], [-3.59, 6.307, -16.403], [-7.902, 11.343, -16.415], [-8.971, 8.57, -16.342], [-3.737, 9.127, -15.737], [-2.311, 4.042, -15.294], [1.605, 5.058, -15.225], [-1.815, 7.644, -14.373], [-7.824, 5.625, -14.25], [-10.394, 7.131, -14.249], [-5.718, 7.288, -14.21], [-6.188, 10.043, -14.221], [-7.979, 4.376, -12.086], [-8.078, 9.859, -12.052], [-1.903, 8.572, -12.009], [-0.045, 4.296, -12.013], [-3.99, 4.358, -12.014], [-6.03, 8.549, -11.918], [1.872, 2.85, -11.932], [-2.032, 3.176, -11.464], [-2.006, 7.099, -10.048], [-10.036, 7.042, -10.018], [-2.011, 1.347, -9.97], [-5.979, 7.092, -10.004], [-8.002, 11.264, -10.017], [-8.007, 5.719, -9.994], [-0.032, 5.631, -9.997], [-3.989, 5.653, -9.988], [-1.994, 8.489, -8.018], [-10.028, 8.483, -8.002], [-2.006, 2.82, -7.981], [-6.003, 8.505, -7.993], [-7.997, 4.258, -8.025], [-8.015, 9.889, -8.004], [-0.015, 4.241, -7.988], [-3.999, 4.249, -7.992], [-6.004, 7.075, -6.004], [-2.001, 7.075, -6.004], [-10.006, 7.075, -6.004], [-2.001, 1.415, -6.004], [-8.005, 5.66, -6.004], [-4.002, 5.66, -6.004], [0.0, 0.0, -6.004], [0.0, 5.66, -6.004], [-8.005, 4.245, -4.002], [-4.002, 4.245, -4.002], [-8.005, 9.905, -4.002], [0.0, 4.245, -4.002], [-6.004, 8.49, -4.002], [-6.004, 2.83, -4.002], [2.001, 2.83, -4.002], [-2.001, 2.83, -4.002], [-6.004, 7.075, -2.001], [-2.001, 7.075, -2.001], [-10.006, 7.075, -2.001], [-2.001, 1.415, -2.001], [-8.005, 5.66, -2.001], [-4.002, 5.66, -2.001], [0.0, 0.0, -2.001], [0.0, 5.66, -2.001], [-8.005, 4.245, 0.0], [-4.002, 4.245, 0.0], [-8.005, 9.905, 0.0], [0.0, 4.245, 0.0], [-6.004, 8.49, 0.0], [-6.004, 2.83, 0.0], [2.001, 2.83, 0.0], [-2.001, 2.83, 0.0], [-6.004, 7.075, 2.001], [-2.001, 7.075, 2.001], [-10.006, 7.075, 2.001], [-2.001, 1.415, 2.001], [-8.005, 5.66, 2.001], [-4.002, 5.66, 2.001], [0.0, 0.0, 2.001], [0.0, 5.66, 2.001], [-8.005, 4.245, 4.002], [-4.002, 4.245, 4.002], [-8.005, 9.905, 4.002], [0.0, 4.245, 4.002], [-6.004, 8.49, 4.002], [-6.004, 2.83, 4.002], [2.001, 2.83, 4.002], [-2.001, 2.83, 4.002], [-6.004, 7.075, 6.004], [-2.001, 7.075, 6.004], [-10.006, 7.075, 6.004], [-2.001, 1.415, 6.004], [-8.005, 5.66, 6.004], [-4.002, 5.66, 6.004], [0.0, 0.0, 6.004], [0.0, 5.66, 6.004], [-7.997, 9.924, 7.978], [-8.002, 4.246, 8.005], [0.004, 4.252, 8.014], [-4.004, 4.249, 8.017], [-6.007, 8.504, 7.977], [-9.996, 8.506, 8.005], [-1.997, 2.834, 8.016], [-2.004, 8.482, 8.026], [-7.985, 11.372, 9.953], [-4.004, 5.71, 9.992], [-8.038, 5.651, 10.025], [-6.02, 7.059, 9.974], [-9.988, 7.113, 10.008], [-1.999, 1.415, 10.01], [0.029, 5.603, 10.079], [-1.982, 7.049, 10.04], [-6.01, 8.894, 11.474], [-1.927, 2.96, 11.88], [-7.979, 10.069, 11.963], [-2.082, 8.579, 11.917], [-9.939, 8.652, 11.909], [-3.998, 4.267, 12.006], [-8.024, 4.331, 12.076], [0.043, 4.315, 12.144], [-9.377, 7.489, 14.207], [-2.165, 1.913, 14.294], [-2.195, 7.465, 14.31], [-4.284, 3.79, 14.779], [-5.961, 5.911, 15.316], [-7.167, 10.446, 15.466], [-0.178, 7.012, 16.28], [0.482, 4.199, 16.236], [-8.703, 5.852, 16.363], [-3.008, 9.099, 16.494], [-9.016, 8.742, 16.52], [2.606, 6.133, 16.526], [-3.27, 6.12, 16.567], [-5.594, 8.441, 16.664], [-2.289, 3.415, 16.636], [-6.05, 5.485, 18.162], [-7.279, 10.819, 18.274], [-0.028, 2.392, 18.389], [-0.897, 5.358, 18.484], [-1.394, 8.131, 18.525], [-6.946, 8.061, 18.665], [-8.597, 4.438, 18.73], [-2.72, 1.667, 18.754], [-4.087, 7.368, 18.836], [1.998, 4.44, 18.789], [-3.485, 4.513, 18.863], [-9.442, 7.181, 18.869], [-1.548, 3.546, 20.682], [-2.25, 6.326, 20.762], [-6.838, 3.542, 20.721], [-7.555, 6.373, 20.758], [-8.254, 9.171, 20.752], [-0.861, 0.688, 20.606], [-4.198, 2.713, 21.122], [-4.921, 5.547, 21.045], [-5.503, 8.418, 21.111], [-10.201, 5.499, 21.021], [1.099, 2.738, 21.001], [0.459, 5.549, 21.006], [-2.976, 4.63, 23.041], [-3.692, 7.422, 22.957], [-8.343, 4.61, 22.998], [-9.078, 7.498, 22.939], [2.258, 4.641, 22.958], [-2.365, 1.734, 22.891], [-5.666, 3.829, 23.312], [-6.412, 6.668, 23.28], [-7.016, 9.494, 23.257], [0.304, 1.014, 23.176], [-0.35, 3.831, 23.296], [-0.991, 6.569, 23.368]]}}, {"contact_face": "(10-11)", "contact_strains_percent": [3.7, -6.2], "area_angstrom2": 90.6, "formula": "Be53Te62Ti68", "electron_barrier_eV": 1.13, "hole_barrier_eV": 1.27, "interface_energy_J_per_m2": 0.06, "rough_electron_barriers_at_the_semiconductors_upper_and_lower_faces_from_the_field_in_its_middle_eV": [0.76, 1.51], "k_mesh": [6, 2, 1], "largest_force_eV_per_angstrom": 0.092, "relaxation_settled": true, "thickest_mixed_layer_angstrom": 3.0, "contact_atoms": 68, "contact_atoms_over_3.6_angstrom_from_the_semiconductors": 30, "structure_from_the_learned_potential": {"lattice_angstrom": [[0.0, 5.66, 0.0], [-16.009, 0.0, 0.0], [-4.76, -2.729, 42.324]], "species": ["Ti", "Ti", "Ti", "Ti", "Ti", "Ti", "Ti", "Ti", "Ti", "Ti", "Ti", "Ti", "Be", "Ti", "Ti", "Ti", "Te", "Ti", "Te", "Ti", "Ti", "Ti", "Ti", "Ti", "Ti", "Ti", "Te", "Te", "Te", "Te", "Ti", "Be", "Te", "Be", "Te", "Te", "Te", "Be", "Be", "Te", "Te", "Te", "Be", "Te", "Be", "Be", "Be", "Be", "Be", "Be", "Be", "Te", "Te", "Te", "Te", "Te", "Te", "Te", "Te", "Be", "Be", "Be", "Be", "Te", "Te", "Te", "Te", "Be", "Be", "Be", "Be", "Te", "Te", "Te", "Te", "Be", "Be", "Be", "Be", "Te", "Te", "Te", "Te", "Be", "Be", "Be", "Be", "Te", "Te", "Te", "Te", "Be", "Be", "Be", "Be", "Te", "Te", "Te", "Te", "Be", "Be", "Be", "Be", "Te", "Te", "Te", "Te", "Be", "Be", "Be", "Be", "Te", "Te", "Te", "Te", "Be", "Be", "Be", "Be", "Be", "Be", "Be", "Be", "Te", "Te", "Te", "Te", "Te", "Be", "Be", "Te", "Te", "Be", "Te", "Be", "Te", "Te", "Ti", "Te", "Ti", "Te", "Ti", "Ti", "Ti", "Ti", "Ti", "Ti", "Ti", "Ti", "Ti", "Ti", "Ti", "Ti", "Ti", "Ti", "Ti", "Ti", "Ti", "Ti", "Ti", "Ti", "Ti", "Ti", "Ti", "Ti", "Ti", "Ti", "Ti", "Ti", "Ti", "Ti", "Ti", "Ti", "Ti", "Ti", "Ti", "Ti", "Ti", "Ti", "Ti", "Ti", "Ti", "Ti"], "cartesian_positions_angstrom": [[-10.606, 3.266, -19.146], [-0.153, 1.282, -18.962], [-7.916, 3.859, -18.844], [-2.137, 3.401, -18.842], [-5.359, 5.375, -18.569], [-13.316, 2.144, -18.881], [-10.793, 0.66, -18.529], [-7.939, 1.06, -18.862], [-2.621, 0.574, -18.401], [-4.739, 2.451, -18.555], [-12.875, 4.826, -18.47], [-15.584, 4.128, -18.476], [-11.73, 2.792, -17.051], [-9.418, 1.927, -16.591], [-6.654, 2.542, -16.695], [-14.612, 0.648, -16.719], [-3.601, 4.226, -16.5], [-1.022, 2.369, -16.524], [-7.298, 5.359, -16.434], [-9.941, 4.572, -16.692], [-13.993, 3.636, -16.315], [-12.114, 0.469, -15.92], [-0.917, 5.283, -16.18], [-3.924, 1.36, -16.068], [-11.429, 3.385, -14.64], [-8.344, 3.263, -14.429], [-10.015, 1.009, -14.034], [-13.904, 1.85, -14.157], [-1.977, 1.406, -14.123], [-5.916, 1.874, -14.105], [-14.155, 4.762, -13.999], [-9.99, 2.869, -12.131], [-3.938, 4.346, -12.115], [-2.074, 2.82, -12.018], [-0.056, 4.259, -12.009], [-12.109, 4.262, -11.968], [-7.936, 4.263, -11.932], [-5.853, 2.955, -11.888], [-14.098, 2.887, -11.771], [-10.014, 1.455, -10.07], [-1.999, 1.411, -10.011], [-5.957, 1.391, -10.012], [-3.958, 5.59, -10.042], [-14.031, 1.361, -9.949], [-0.043, 5.64, -9.973], [-8.0, 5.731, -9.956], [-11.98, 5.712, -9.953], [-5.982, 2.821, -8.011], [-9.999, 2.835, -8.01], [-2.013, 2.816, -8.002], [-14.019, 2.84, -7.978], [-8.002, 4.245, -8.01], [-12.002, 4.244, -8.013], [-3.99, 4.24, -8.002], [-0.011, 4.23, -7.989], [-14.008, 1.415, -6.004], [-10.006, 1.415, -6.004], [-6.004, 1.415, -6.004], [-2.001, 1.415, -6.004], [-12.007, 0.0, -6.004], [-8.005, 0.0, -6.004], [-4.002, 0.0, -6.004], [0.0, 0.0, -6.004], [-12.007, 4.245, -4.002], [-8.005, 4.245, -4.002], [-4.002, 4.245, -4.002], [0.0, 4.245, -4.002], [-10.006, 2.83, -4.002], [-6.004, 2.83, -4.002], [-2.001, 2.83, -4.002], [-14.008, 2.83, -4.002], [-10.006, 1.415, -2.001], [-6.004, 1.415, -2.001], [-2.001, 1.415, -2.001], [-14.008, 1.415, -2.001], [-8.005, 0.0, -2.001], [-4.002, 0.0, -2.001], [0.0, 0.0, -2.001], [-12.007, 0.0, -2.001], [-8.005, 4.245, 0.0], [-4.002, 4.245, 0.0], [0.0, 4.245, 0.0], [-12.007, 4.245, 0.0], [-6.004, 2.83, 0.0], [-2.001, 2.83, 0.0], [-14.008, 2.83, 0.0], [-10.006, 2.83, 0.0], [-6.004, 1.415, 2.001], [-2.001, 1.415, 2.001], [-14.008, 1.415, 2.001], [-10.006, 1.415, 2.001], [-4.002, 0.0, 2.001], [0.0, 0.0, 2.001], [-12.007, 0.0, 2.001], [-8.005, 0.0, 2.001], [-4.002, 4.245, 4.002], [0.0, 4.245, 4.002], [-12.007, 4.245, 4.002], [-8.005, 4.245, 4.002], [-2.001, 2.83, 4.002], [-14.008, 2.83, 4.002], [-10.006, 2.83, 4.002], [-6.004, 2.83, 4.002], [-2.001, 1.415, 6.004], [-14.008, 1.415, 6.004], [-10.006, 1.415, 6.004], [-6.004, 1.415, 6.004], [0.0, 0.0, 6.004], [-12.007, 0.0, 6.004], [-8.005, 0.0, 6.004], [-4.002, 0.0, 6.004], [-8.007, 4.221, 8.005], [-4.0, 4.239, 8.013], [-16.017, 4.23, 8.017], [-12.01, 4.238, 8.014], [-6.004, 2.825, 7.973], [-10.012, 2.823, 7.98], [-2.006, 2.818, 8.0], [-14.012, 2.827, 7.978], [-8.009, 5.654, 9.942], [-4.011, 5.694, 9.95], [-16.014, 5.674, 9.952], [-12.012, 5.677, 9.969], [-6.029, 1.395, 9.982], [-9.994, 1.377, 9.985], [-1.998, 1.396, 10.058], [-14.027, 1.404, 9.999], [-4.019, 4.257, 11.93], [-6.025, 2.846, 11.926], [-10.008, 2.784, 11.936], [-11.979, 4.209, 11.948], [-8.02, 4.277, 12.039], [-2.033, 2.844, 11.995], [-0.084, 4.319, 12.059], [-14.017, 2.842, 11.98], [-5.629, 1.474, 13.917], [-10.157, 1.354, 13.999], [-2.505, 4.392, 14.353], [-13.638, 1.31, 13.871], [-15.756, 2.928, 14.527], [-2.161, 1.574, 14.498], [-7.904, 2.921, 14.621], [-5.318, 4.373, 14.516], [-10.444, 4.24, 14.502], [0.113, 5.618, 14.673], [-13.299, 4.226, 14.513], [-7.862, 5.614, 14.676], [-4.046, 2.709, 16.4], [-11.929, 5.826, 16.275], [-1.346, 3.657, 16.711], [-6.585, 1.434, 16.578], [-9.328, 1.426, 16.733], [-14.621, 4.438, 16.85], [-3.688, 5.391, 16.779], [-14.384, 1.651, 16.547], [-9.12, 4.211, 16.92], [-11.755, 3.121, 16.828], [-0.93, 0.811, 17.075], [-6.362, 4.326, 16.976], [-5.225, 1.099, 18.831], [-2.606, 2.032, 18.894], [-7.984, 0.013, 18.91], [-10.652, 5.413, 18.823], [-13.036, 3.949, 19.133], [-15.76, 2.775, 18.894], [-4.705, 3.903, 19.104], [-2.062, 4.859, 19.202], [-7.517, 2.792, 19.092], [-10.186, 2.634, 19.149], [-12.917, 1.255, 18.919], [-15.382, -0.02, 19.291], [-6.394, 5.208, 21.005], [-3.784, 0.306, 21.22], [-8.798, 3.996, 21.406], [-11.584, 2.593, 21.308], [-14.258, 2.413, 21.3], [-1.06, 1.242, 21.13], [-5.966, 2.331, 21.369], [-3.18, 3.147, 21.486], [-8.741, 1.282, 21.362], [-11.103, -0.224, 21.568], [-13.657, 5.341, 21.291], [-0.471, 4.087, 21.344]]}, "structure_relaxed_in_r2scan": {"lattice_angstrom": [[0.0, 5.66, 0.0], [-16.009, 0.0, 0.0], [-4.606, -2.634, 42.211]], "species": ["Ti", "Ti", "Ti", "Ti", "Ti", "Ti", "Ti", "Ti", "Ti", "Ti", "Ti", "Ti", "Be", "Ti", "Ti", "Ti", "Te", "Ti", "Te", "Ti", "Ti", "Ti", "Ti", "Ti", "Ti", "Ti", "Te", "Te", "Te", "Te", "Ti", "Be", "Te", "Be", "Te", "Te", "Te", "Be", "Be", "Te", "Te", "Te", "Be", "Te", "Be", "Be", "Be", "Be", "Be", "Be", "Be", "Te", "Te", "Te", "Te", "Te", "Te", "Te", "Te", "Be", "Be", "Be", "Be", "Te", "Te", "Te", "Te", "Be", "Be", "Be", "Be", "Te", "Te", "Te", "Te", "Be", "Be", "Be", "Be", "Te", "Te", "Te", "Te", "Be", "Be", "Be", "Be", "Te", "Te", "Te", "Te", "Be", "Be", "Be", "Be", "Te", "Te", "Te", "Te", "Be", "Be", "Be", "Be", "Te", "Te", "Te", "Te", "Be", "Be", "Be", "Be", "Te", "Te", "Te", "Te", "Be", "Be", "Be", "Be", "Be", "Be", "Be", "Be", "Te", "Te", "Te", "Te", "Te", "Be", "Be", "Te", "Te", "Be", "Te", "Be", "Te", "Te", "Ti", "Te", "Ti", "Te", "Ti", "Ti", "Ti", "Ti", "Ti", "Ti", "Ti", "Ti", "Ti", "Ti", "Ti", "Ti", "Ti", "Ti", "Ti", "Ti", "Ti", "Ti", "Ti", "Ti", "Ti", "Ti", "Ti", "Ti", "Ti", "Ti", "Ti", "Ti", "Ti", "Ti", "Ti", "Ti", "Ti", "Ti", "Ti", "Ti", "Ti", "Ti", "Ti", "Ti", "Ti", "Ti"], "cartesian_positions_angstrom": [[-10.666, 3.096, -19.167], [-0.15, 1.105, -18.936], [-8.028, 3.806, -18.857], [-2.157, 3.336, -18.689], [-5.453, 5.286, -18.515], [-13.346, 2.012, -18.876], [-10.859, 0.48, -18.509], [-8.057, 0.949, -18.872], [-2.657, 0.532, -18.371], [-4.775, 2.363, -18.458], [-12.928, 4.697, -18.507], [-15.57, 3.959, -18.421], [-11.784, 2.594, -17.02], [-9.465, 1.783, -16.579], [-6.77, 2.394, -16.677], [-14.553, 0.631, -16.713], [-3.662, 4.313, -16.405], [-0.848, 2.252, -16.458], [-7.399, 5.215, -16.419], [-10.055, 4.409, -16.683], [-13.869, 3.661, -16.243], [-12.102, 0.361, -15.816], [-0.882, 5.219, -16.22], [-3.872, 1.483, -16.097], [-11.377, 3.231, -14.551], [-8.422, 3.165, -14.407], [-9.952, 0.862, -14.0], [-13.922, 1.811, -14.119], [-1.967, 1.4, -14.098], [-5.935, 1.789, -14.107], [-14.213, 4.712, -14.009], [-9.971, 2.904, -12.137], [-3.951, 4.317, -12.052], [-2.074, 2.812, -12.004], [-0.077, 4.27, -11.968], [-12.129, 4.3, -11.981], [-7.907, 4.267, -11.94], [-5.873, 2.918, -11.921], [-14.111, 2.906, -11.782], [-10.023, 1.466, -10.079], [-2.007, 1.409, -9.995], [-5.977, 1.388, -10.008], [-3.975, 5.599, -10.021], [-14.046, 1.38, -9.962], [-0.047, 5.651, -9.961], [-8.011, 5.719, -9.97], [-12.0, 5.725, -9.958], [-5.994, 2.819, -8.023], [-10.003, 2.838, -8.027], [-2.025, 2.819, -8.008], [-14.024, 2.842, -7.991], [-8.008, 4.251, -8.004], [-12.01, 4.248, -8.004], [-4.008, 4.237, -7.983], [-0.019, 4.23, -7.976], [-14.008, 1.415, -6.004], [-10.006, 1.415, -6.004], [-6.004, 1.415, -6.004], [-2.001, 1.415, -6.004], [-12.007, 0.0, -6.004], [-8.005, 0.0, -6.004], [-4.002, 0.0, -6.004], [0.0, 0.0, -6.004], [-12.007, 4.245, -4.002], [-8.005, 4.245, -4.002], [-4.002, 4.245, -4.002], [0.0, 4.245, -4.002], [-10.006, 2.83, -4.002], [-6.004, 2.83, -4.002], [-2.001, 2.83, -4.002], [-14.008, 2.83, -4.002], [-10.006, 1.415, -2.001], [-6.004, 1.415, -2.001], [-2.001, 1.415, -2.001], [-14.008, 1.415, -2.001], [-8.005, 0.0, -2.001], [-4.002, 0.0, -2.001], [0.0, 0.0, -2.001], [-12.007, 0.0, -2.001], [-8.005, 4.245, 0.0], [-4.002, 4.245, 0.0], [0.0, 4.245, 0.0], [-12.007, 4.245, 0.0], [-6.004, 2.83, 0.0], [-2.001, 2.83, 0.0], [-14.008, 2.83, 0.0], [-10.006, 2.83, 0.0], [-6.004, 1.415, 2.001], [-2.001, 1.415, 2.001], [-14.008, 1.415, 2.001], [-10.006, 1.415, 2.001], [-4.002, 0.0, 2.001], [0.0, 0.0, 2.001], [-12.007, 0.0, 2.001], [-8.005, 0.0, 2.001], [-4.002, 4.245, 4.002], [0.0, 4.245, 4.002], [-12.007, 4.245, 4.002], [-8.005, 4.245, 4.002], [-2.001, 2.83, 4.002], [-14.008, 2.83, 4.002], [-10.006, 2.83, 4.002], [-6.004, 2.83, 4.002], [-2.001, 1.415, 6.004], [-14.008, 1.415, 6.004], [-10.006, 1.415, 6.004], [-6.004, 1.415, 6.004], [0.0, 0.0, 6.004], [-12.007, 0.0, 6.004], [-8.005, 0.0, 6.004], [-4.002, 0.0, 6.004], [-7.988, 4.231, 8.008], [-3.988, 4.242, 7.999], [-15.996, 4.242, 8.004], [-11.995, 4.249, 8.011], [-5.993, 2.825, 7.987], [-9.991, 2.831, 7.996], [-1.986, 2.832, 8.002], [-13.997, 2.827, 8.005], [-7.982, 5.634, 9.999], [-3.982, 5.698, 9.961], [-15.974, 5.679, 9.964], [-12.004, 5.697, 9.991], [-6.003, 1.397, 9.974], [-9.965, 1.374, 9.986], [-1.971, 1.402, 10.012], [-14.009, 1.441, 10.03], [-4.007, 4.241, 11.915], [-6.008, 2.826, 11.931], [-9.986, 2.774, 11.932], [-11.962, 4.192, 11.918], [-8.004, 4.256, 12.109], [-2.011, 2.834, 11.958], [-0.096, 4.3, 12.032], [-14.044, 2.875, 12.087], [-5.54, 1.496, 13.886], [-9.995, 1.413, 14.096], [-2.392, 4.418, 14.328], [-13.343, 1.306, 13.846], [-15.526, 2.886, 14.532], [-1.967, 1.594, 14.248], [-7.713, 2.908, 14.936], [-5.166, 4.44, 14.537], [-10.261, 4.247, 14.31], [0.384, 5.537, 14.631], [-13.135, 4.186, 14.526], [-7.748, 5.511, 14.785], [-3.887, 2.566, 16.176], [-11.699, 5.582, 16.355], [-1.26, 3.629, 16.652], [-6.427, 1.358, 16.652], [-9.157, 1.263, 16.914], [-14.617, 4.356, 16.807], [-3.538, 5.247, 16.824], [-14.185, 1.506, 16.471], [-9.088, 4.176, 16.968], [-11.53, 2.802, 16.378], [-0.885, 0.766, 16.888], [-6.312, 4.293, 16.954], [-5.116, 1.0, 18.867], [-2.477, 2.04, 18.706], [-7.874, -0.071, 19.021], [-10.514, 5.487, 18.909], [-12.788, 3.931, 18.856], [-15.703, 2.691, 18.85], [-4.595, 3.836, 19.053], [-1.894, 4.859, 19.11], [-7.418, 2.723, 19.045], [-10.11, 2.645, 19.081], [-12.787, 1.244, 18.828], [-15.271, -0.062, 19.217], [-6.22, 5.206, 21.005], [-3.624, 0.295, 21.133], [-8.645, 3.986, 21.344], [-11.525, 2.586, 21.201], [-14.154, 2.393, 21.099], [-0.911, 1.27, 21.033], [-5.866, 2.315, 21.316], [-3.041, 3.133, 21.335], [-8.629, 1.292, 21.38], [-10.969, -0.258, 21.625], [-13.49, 5.309, 21.12], [-0.318, 4.072, 21.242]]}}, {"contact_face": "(10-11)", "contact_strains_percent": [3.7, -6.2], "area_angstrom2": 90.6, "formula": "Be53Te61Ti69", "electron_barrier_eV": 1.03, "hole_barrier_eV": 1.38, "interface_energy_J_per_m2": 0.08, "rough_electron_barriers_at_the_semiconductors_upper_and_lower_faces_from_the_field_in_its_middle_eV": [0.89, 1.16], "k_mesh": [6, 2, 1], "largest_force_eV_per_angstrom": 0.106, "relaxation_settled": true, "thickest_mixed_layer_angstrom": 2.2, "contact_atoms": 69, "contact_atoms_over_3.6_angstrom_from_the_semiconductors": 36, "structure_from_the_learned_potential": {"lattice_angstrom": [[0.0, 5.66, 0.0], [-16.009, 0.0, 0.0], [-7.006, -1.092, 42.183]], "species": ["Ti", "Ti", "Ti", "Ti", "Ti", "Ti", "Ti", "Ti", "Ti", "Ti", "Ti", "Ti", "Ti", "Ti", "Te", "Ti", "Ti", "Ti", "Ti", "Ti", "Ti", "Ti", "Ti", "Te", "Ti", "Ti", "Be", "Te", "Te", "Te", "Ti", "Te", "Be", "Te", "Be", "Be", "Te", "Be", "Te", "Te", "Te", "Te", "Be", "Be", "Te", "Be", "Be", "Be", "Be", "Be", "Be", "Te", "Te", "Te", "Te", "Te", "Te", "Te", "Te", "Be", "Be", "Be", "Be", "Te", "Te", "Te", "Te", "Be", "Be", "Be", "Be", "Te", "Te", "Te", "Te", "Be", "Be", "Be", "Be", "Te", "Te", "Te", "Te", "Be", "Be", "Be", "Be", "Te", "Te", "Te", "Te", "Be", "Be", "Be", "Be", "Te", "Te", "Te", "Te", "Be", "Be", "Be", "Be", "Te", "Te", "Te", "Te", "Be", "Be", "Be", "Be", "Te", "Te", "Te", "Te", "Be", "Be", "Be", "Be", "Be", "Be", "Be", "Be", "Te", "Te", "Te", "Te", "Te", "Be", "Te", "Be", "Te", "Be", "Te", "Be", "Te", "Te", "Ti", "Ti", "Te", "Ti", "Ti", "Ti", "Ti", "Te", "Ti", "Ti", "Ti", "Ti", "Ti", "Ti", "Ti", "Ti", "Ti", "Ti", "Ti", "Ti", "Ti", "Ti", "Ti", "Ti", "Ti", "Ti", "Ti", "Ti", "Ti", "Ti", "Ti", "Ti", "Ti", "Ti", "Ti", "Ti", "Ti", "Ti", "Ti", "Ti", "Ti", "Ti", "Ti", "Ti", "Ti", "Ti"], "cartesian_positions_angstrom": [[-7.538, 1.33, -19.064], [-2.245, 4.908, -18.983], [-12.899, -0.035, -18.819], [-12.587, 2.853, -18.649], [-7.431, 4.196, -18.545], [-1.88, 2.111, -18.304], [-15.548, 3.949, -18.575], [-10.252, 4.264, -18.559], [-4.884, 2.779, -18.494], [-4.941, 5.654, -18.521], [-10.221, 1.516, -18.315], [-14.68, 1.439, -17.295], [-6.565, 1.147, -16.744], [-14.166, 4.387, -16.449], [-3.228, 4.074, -16.468], [-0.952, 5.75, -16.602], [-5.979, 4.189, -16.234], [-9.095, 5.551, -16.437], [-11.399, 3.221, -16.141], [-0.569, 2.967, -15.896], [-3.779, 1.305, -16.187], [-8.552, 2.888, -16.12], [-12.013, 0.384, -16.102], [-13.783, 2.274, -14.628], [-15.341, 5.725, -14.492], [-7.612, 5.631, -14.335], [-12.742, 4.533, -14.287], [-5.96, 2.187, -14.269], [-10.059, 1.536, -14.118], [-1.865, 1.298, -14.045], [-10.112, 4.386, -14.08], [-3.96, 4.331, -12.084], [-14.028, 2.871, -11.97], [-15.984, 4.241, -12.094], [-2.034, 2.866, -11.989], [-5.9, 2.957, -11.866], [-12.019, 4.251, -11.917], [-10.032, 2.81, -11.842], [-8.039, 4.253, -11.905], [-14.026, 1.396, -10.047], [-1.985, 1.407, -10.034], [-5.967, 1.387, -10.021], [-3.951, 5.604, -10.032], [-0.016, 5.632, -10.036], [-10.013, 1.386, -9.935], [-12.035, 5.708, -9.936], [-7.988, 5.694, -9.915], [-14.033, 2.826, -8.006], [-2.001, 2.808, -8.012], [-5.968, 2.814, -8.006], [-10.007, 2.861, -7.96], [-0.01, 4.239, -8.023], [-3.983, 4.236, -8.007], [-12.028, 4.247, -8.008], [-7.981, 4.229, -7.987], [-14.008, 1.415, -6.004], [-10.006, 1.415, -6.004], [-6.004, 1.415, -6.004], [-2.001, 1.415, -6.004], [-12.007, 0.0, -6.004], [-8.005, 0.0, -6.004], [-4.002, 0.0, -6.004], [0.0, 0.0, -6.004], [-12.007, 4.245, -4.002], [-8.005, 4.245, -4.002], [-4.002, 4.245, -4.002], [0.0, 4.245, -4.002], [-10.006, 2.83, -4.002], [-6.004, 2.83, -4.002], [-2.001, 2.83, -4.002], [-14.008, 2.83, -4.002], [-10.006, 1.415, -2.001], [-6.004, 1.415, -2.001], [-2.001, 1.415, -2.001], [-14.008, 1.415, -2.001], [-8.005, 0.0, -2.001], [-4.002, 0.0, -2.001], [0.0, 0.0, -2.001], [-12.007, 0.0, -2.001], [-8.005, 4.245, 0.0], [-4.002, 4.245, 0.0], [0.0, 4.245, 0.0], [-12.007, 4.245, 0.0], [-6.004, 2.83, 0.0], [-2.001, 2.83, 0.0], [-14.008, 2.83, 0.0], [-10.006, 2.83, 0.0], [-6.004, 1.415, 2.001], [-2.001, 1.415, 2.001], [-14.008, 1.415, 2.001], [-10.006, 1.415, 2.001], [-4.002, 0.0, 2.001], [0.0, 0.0, 2.001], [-12.007, 0.0, 2.001], [-8.005, 0.0, 2.001], [-4.002, 4.245, 4.002], [0.0, 4.245, 4.002], [-12.007, 4.245, 4.002], [-8.005, 4.245, 4.002], [-2.001, 2.83, 4.002], [-14.008, 2.83, 4.002], [-10.006, 2.83, 4.002], [-6.004, 2.83, 4.002], [-2.001, 1.415, 6.004], [-14.008, 1.415, 6.004], [-10.006, 1.415, 6.004], [-6.004, 1.415, 6.004], [0.0, 0.0, 6.004], [-12.007, 0.0, 6.004], [-8.005, 0.0, 6.004], [-4.002, 0.0, 6.004], [-16.016, 4.232, 8.008], [-3.999, 4.233, 8.021], [-12.009, 4.223, 8.007], [-8.0, 4.236, 8.02], [-10.005, 2.825, 7.969], [-14.011, 2.827, 7.97], [-2.004, 2.82, 7.996], [-6.003, 2.821, 7.99], [-4.012, 5.679, 9.954], [-16.018, 5.678, 9.947], [-12.017, 5.646, 9.963], [-7.995, 5.676, 9.987], [-10.02, 1.374, 9.954], [-2.009, 1.394, 10.05], [-14.008, 1.387, 9.971], [-5.99, 1.421, 10.032], [-16.005, 4.268, 11.948], [-10.02, 2.838, 11.85], [-8.023, 4.24, 11.996], [-1.966, 2.826, 11.995], [-3.925, 4.296, 12.046], [-14.019, 2.839, 11.884], [-12.032, 4.269, 12.042], [-5.982, 2.858, 12.03], [-9.966, 1.436, 13.889], [-14.281, 1.511, 13.982], [-1.539, 4.306, 14.356], [-4.225, 2.867, 14.518], [-1.81, 1.475, 14.469], [-6.731, 4.251, 14.655], [-4.175, 5.548, 14.619], [-9.522, 4.342, 14.574], [-14.53, 4.351, 14.46], [-6.448, 1.374, 13.937], [-12.008, 2.85, 15.142], [-12.155, 5.506, 14.658], [0.046, 2.923, 16.304], [-0.028, 5.63, 16.515], [-10.811, 0.854, 16.707], [-8.313, 2.352, 16.065], [-5.218, 4.251, 16.977], [-2.68, 3.203, 16.808], [-5.597, 1.339, 16.63], [-10.411, 3.821, 17.202], [-8.013, 5.166, 16.999], [-13.621, 1.415, 16.731], [-2.876, 0.32, 16.956], [-13.383, 4.392, 17.05], [-1.128, 4.499, 18.791], [-1.275, 1.632, 18.848], [-6.528, 0.225, 19.276], [-11.726, 5.421, 19.178], [-6.908, 2.972, 18.606], [-12.074, 2.474, 18.732], [-3.759, 4.71, 19.224], [-4.135, 1.916, 19.011], [-9.322, 1.366, 18.928], [-14.657, 0.261, 19.187], [-8.98, 4.313, 19.62], [-14.803, 3.01, 19.038], [-2.483, 0.329, 21.29], [-2.558, 3.079, 21.144], [-7.876, 2.134, 21.248], [-13.104, 1.535, 21.168], [-7.435, 5.106, 22.03], [-13.271, 4.323, 21.137], [-5.228, 0.91, 21.723], [-5.4, 3.682, 20.987], [-10.782, 3.007, 21.149], [-16.002, 1.742, 21.34], [-10.304, 5.928, 21.554], [-16.042, 4.469, 21.346]]}, "structure_relaxed_in_r2scan": {"lattice_angstrom": [[0.0, 5.66, 0.0], [-16.009, 0.0, 0.0], [-6.832, -0.941, 42.161]], "species": ["Ti", "Ti", "Ti", "Ti", "Ti", "Ti", "Ti", "Ti", "Ti", "Ti", "Ti", "Ti", "Ti", "Ti", "Te", "Ti", "Ti", "Ti", "Ti", "Ti", "Ti", "Ti", "Ti", "Te", "Ti", "Ti", "Be", "Te", "Te", "Te", "Ti", "Te", "Be", "Te", "Be", "Be", "Te", "Be", "Te", "Te", "Te", "Te", "Be", "Be", "Te", "Be", "Be", "Be", "Be", "Be", "Be", "Te", "Te", "Te", "Te", "Te", "Te", "Te", "Te", "Be", "Be", "Be", "Be", "Te", "Te", "Te", "Te", "Be", "Be", "Be", "Be", "Te", "Te", "Te", "Te", "Be", "Be", "Be", "Be", "Te", "Te", "Te", "Te", "Be", "Be", "Be", "Be", "Te", "Te", "Te", "Te", "Be", "Be", "Be", "Be", "Te", "Te", "Te", "Te", "Be", "Be", "Be", "Be", "Te", "Te", "Te", "Te", "Be", "Be", "Be", "Be", "Te", "Te", "Te", "Te", "Be", "Be", "Be", "Be", "Be", "Be", "Be", "Be", "Te", "Te", "Te", "Te", "Te", "Be", "Te", "Be", "Te", "Be", "Te", "Be", "Te", "Te", "Ti", "Ti", "Te", "Ti", "Ti", "Ti", "Ti", "Te", "Ti", "Ti", "Ti", "Ti", "Ti", "Ti", "Ti", "Ti", "Ti", "Ti", "Ti", "Ti", "Ti", "Ti", "Ti", "Ti", "Ti", "Ti", "Ti", "Ti", "Ti", "Ti", "Ti", "Ti", "Ti", "Ti", "Ti", "Ti", "Ti", "Ti", "Ti", "Ti", "Ti", "Ti", "Ti", "Ti", "Ti", "Ti"], "cartesian_positions_angstrom": [[-7.967, 0.68, -19.123], [-2.378, 4.866, -18.878], [-13.157, -0.152, -18.884], [-12.617, 2.784, -18.478], [-7.472, 3.617, -18.531], [-1.852, 2.087, -18.21], [-15.544, 3.905, -18.636], [-10.413, 4.65, -18.676], [-4.71, 2.756, -18.414], [-5.113, 5.581, -18.761], [-10.03, 1.923, -18.143], [-14.819, 1.343, -17.343], [-6.582, 1.204, -16.822], [-14.195, 4.416, -16.414], [-3.182, 4.002, -16.273], [-0.936, 5.659, -16.563], [-6.012, 4.233, -16.279], [-8.962, 5.329, -16.515], [-11.287, 3.334, -16.075], [-0.539, 2.869, -15.775], [-3.798, 1.218, -16.232], [-8.468, 2.732, -15.908], [-11.885, 0.463, -16.338], [-13.763, 2.29, -14.659], [-15.299, 5.74, -14.46], [-7.676, 5.722, -14.287], [-12.692, 4.67, -14.354], [-5.911, 2.203, -14.315], [-10.088, 1.575, -13.991], [-1.891, 1.202, -14.004], [-10.048, 4.45, -14.046], [-3.966, 4.319, -12.062], [-14.026, 2.869, -12.0], [-15.997, 4.225, -12.081], [-2.039, 2.841, -12.024], [-5.912, 2.942, -11.898], [-12.064, 4.328, -11.955], [-10.07, 2.868, -11.846], [-8.016, 4.263, -11.893], [-14.034, 1.407, -10.05], [-1.994, 1.408, -10.03], [-5.979, 1.406, -10.014], [-3.966, 5.612, -10.034], [-0.021, 5.632, -10.046], [-10.022, 1.428, -9.943], [-12.035, 5.726, -9.947], [-8.002, 5.714, -9.936], [-14.028, 2.828, -8.02], [-1.996, 2.816, -8.021], [-5.985, 2.831, -8.011], [-10.016, 2.86, -7.968], [-0.0, 4.246, -8.016], [-3.99, 4.242, -8.002], [-12.024, 4.254, -8.001], [-8.008, 4.247, -7.985], [-14.008, 1.415, -6.004], [-10.006, 1.415, -6.004], [-6.004, 1.415, -6.004], [-2.001, 1.415, -6.004], [-12.007, 0.0, -6.004], [-8.005, 0.0, -6.004], [-4.002, 0.0, -6.004], [0.0, 0.0, -6.004], [-12.007, 4.245, -4.002], [-8.005, 4.245, -4.002], [-4.002, 4.245, -4.002], [0.0, 4.245, -4.002], [-10.006, 2.83, -4.002], [-6.004, 2.83, -4.002], [-2.001, 2.83, -4.002], [-14.008, 2.83, -4.002], [-10.006, 1.415, -2.001], [-6.004, 1.415, -2.001], [-2.001, 1.415, -2.001], [-14.008, 1.415, -2.001], [-8.005, 0.0, -2.001], [-4.002, 0.0, -2.001], [0.0, 0.0, -2.001], [-12.007, 0.0, -2.001], [-8.005, 4.245, 0.0], [-4.002, 4.245, 0.0], [0.0, 4.245, 0.0], [-12.007, 4.245, 0.0], [-6.004, 2.83, 0.0], [-2.001, 2.83, 0.0], [-14.008, 2.83, 0.0], [-10.006, 2.83, 0.0], [-6.004, 1.415, 2.001], [-2.001, 1.415, 2.001], [-14.008, 1.415, 2.001], [-10.006, 1.415, 2.001], [-4.002, 0.0, 2.001], [0.0, 0.0, 2.001], [-12.007, 0.0, 2.001], [-8.005, 0.0, 2.001], [-4.002, 4.245, 4.002], [0.0, 4.245, 4.002], [-12.007, 4.245, 4.002], [-8.005, 4.245, 4.002], [-2.001, 2.83, 4.002], [-14.008, 2.83, 4.002], [-10.006, 2.83, 4.002], [-6.004, 2.83, 4.002], [-2.001, 1.415, 6.004], [-14.008, 1.415, 6.004], [-10.006, 1.415, 6.004], [-6.004, 1.415, 6.004], [0.0, 0.0, 6.004], [-12.007, 0.0, 6.004], [-8.005, 0.0, 6.004], [-4.002, 0.0, 6.004], [-16.014, 4.244, 8.003], [-4.005, 4.247, 8.009], [-12.013, 4.226, 7.994], [-7.986, 4.244, 8.026], [-9.995, 2.838, 7.976], [-14.011, 2.829, 7.99], [-2.004, 2.835, 8.0], [-6.002, 2.815, 8.023], [-4.029, 5.705, 9.967], [-15.993, 5.698, 9.971], [-12.006, 5.642, 9.988], [-7.996, 5.677, 10.042], [-10.013, 1.386, 9.931], [-1.997, 1.404, 10.0], [-13.987, 1.403, 9.975], [-6.007, 1.446, 10.066], [-15.949, 4.283, 11.966], [-10.029, 2.821, 11.838], [-8.071, 4.233, 12.065], [-1.938, 2.887, 11.907], [-3.905, 4.291, 12.009], [-13.982, 2.839, 11.923], [-12.014, 4.248, 12.036], [-6.018, 2.914, 12.129], [-10.08, 1.455, 13.866], [-14.359, 1.541, 13.985], [-1.468, 4.524, 14.404], [-4.467, 2.897, 14.483], [-2.037, 1.641, 14.122], [-6.83, 4.277, 14.84], [-4.303, 5.477, 14.634], [-9.654, 4.411, 14.686], [-14.69, 4.382, 14.724], [-6.611, 1.328, 13.936], [-12.076, 2.824, 15.168], [-12.192, 5.406, 14.722], [-0.266, 2.387, 16.204], [-0.141, 5.156, 16.937], [-10.856, 0.706, 16.768], [-8.43, 2.226, 16.072], [-5.144, 4.314, 17.019], [-2.752, 3.531, 16.34], [-5.662, 1.338, 16.598], [-10.45, 3.7, 17.283], [-8.123, 5.234, 17.109], [-13.632, 1.287, 16.7], [-2.872, 0.672, 16.808], [-13.269, 4.352, 17.083], [-1.762, 3.86, 18.625], [-1.32, 1.183, 18.995], [-6.575, 0.385, 19.294], [-11.672, 5.224, 19.342], [-6.999, 3.044, 18.549], [-12.25, 2.278, 18.938], [-3.795, 5.308, 19.325], [-4.184, 2.241, 18.904], [-9.365, 1.487, 18.945], [-14.462, 0.335, 19.2], [-8.929, 4.437, 19.683], [-15.081, 3.04, 18.724], [-2.275, 0.281, 21.647], [-2.685, 2.974, 21.154], [-7.814, 2.266, 21.248], [-12.942, 1.02, 21.476], [-7.323, 5.249, 22.075], [-13.552, 3.793, 21.03], [-5.008, 1.106, 21.538], [-5.417, 3.8, 20.884], [-10.829, 3.099, 21.236], [-15.83, 1.955, 21.323], [-10.108, 6.042, 21.622], [-16.262, 4.647, 20.791]]}}, {"contact_face": "(0001)", "contact_strains_percent": [5.0, -3.6], "area_angstrom2": 90.6, "formula": "Be45Te54Ti70", "electron_barrier_eV": 1.61, "hole_barrier_eV": 0.8, "interface_energy_J_per_m2": 0.27, "rough_electron_barriers_at_the_semiconductors_upper_and_lower_faces_from_the_field_in_its_middle_eV": [1.53, 1.68], "k_mesh": [6, 2, 1], "largest_force_eV_per_angstrom": 0.151, "relaxation_settled": true, "thickest_mixed_layer_angstrom": 2.1, "contact_atoms": 70, "contact_atoms_over_3.6_angstrom_from_the_semiconductors": 40, "structure_from_the_learned_potential": {"lattice_angstrom": [[0.0, 5.66, 0.0], [-16.009, 0.0, 0.0], [-5.075, 2.338, 39.246]], "species": ["Ti", "Ti", "Ti", "Ti", "Ti", "Ti", "Ti", "Ti", "Ti", "Ti", "Ti", "Ti", "Ti", "Ti", "Te", "Ti", "Ti", "Ti", "Ti", "Ti", "Ti", "Ti", "Ti", "Te", "Te", "Te", "Te", "Te", "Te", "Te", "Te", "Be", "Be", "Be", "Be", "Be", "Be", "Be", "Be", "Te", "Te", "Te", "Te", "Te", "Te", "Te", "Te", "Be", "Be", "Be", "Be", "Te", "Te", "Te", "Te", "Be", "Be", "Be", "Be", "Te", "Te", "Te", "Te", "Be", "Be", "Be", "Be", "Te", "Te", "Te", "Te", "Be", "Be", "Be", "Be", "Te", "Te", "Te", "Te", "Be", "Be", "Be", "Be", "Te", "Te", "Te", "Te", "Be", "Be", "Be", "Be", "Te", "Te", "Te", "Te", "Be", "Be", "Be", "Be", "Te", "Te", "Te", "Te", "Be", "Be", "Be", "Be", "Be", "Be", "Be", "Be", "Te", "Te", "Te", "Te", "Te", "Te", "Ti", "Te", "Te", "Be", "Ti", "Ti", "Ti", "Ti", "Ti", "Ti", "Ti", "Te", "Ti", "Ti", "Ti", "Ti", "Ti", "Ti", "Ti", "Ti", "Ti", "Ti", "Ti", "Ti", "Ti", "Ti", "Ti", "Ti", "Ti", "Ti", "Ti", "Ti", "Ti", "Ti", "Ti", "Ti", "Ti", "Ti", "Ti", "Ti", "Ti", "Ti", "Ti", "Ti", "Ti", "Ti", "Ti", "Ti", "Ti", "Ti", "Ti", "Ti"], "cartesian_positions_angstrom": [[-9.627, 5.015, -16.016], [-15.267, 2.279, -16.041], [-2.062, 2.927, -15.995], [-2.19, 0.118, -16.025], [-6.882, 4.156, -15.697], [-12.912, 3.619, -15.841], [-15.392, 5.023, -15.84], [-10.381, 2.072, -15.562], [-7.564, 1.453, -15.581], [-12.864, 0.89, -15.624], [-4.83, 1.426, -15.669], [-4.219, 4.239, -15.096], [-11.37, 4.86, -14.166], [-8.917, 3.363, -13.856], [-0.674, 1.326, -13.892], [-1.327, 4.188, -13.784], [-6.045, 5.709, -13.522], [-9.094, 0.574, -13.52], [-6.051, 2.746, -13.36], [-3.379, 1.5, -13.378], [-14.215, 2.983, -13.345], [-14.19, 5.731, -13.319], [-11.655, 1.715, -12.957], [-3.774, 4.31, -12.297], [-7.742, 4.391, -11.723], [-12.206, 4.288, -11.769], [-15.919, 4.214, -11.578], [-5.945, 1.495, -10.171], [-10.035, 1.421, -10.174], [-2.021, 1.446, -10.128], [-13.981, 1.446, -10.091], [-3.979, 5.755, -9.879], [-7.956, 5.808, -9.81], [-12.022, 5.718, -9.759], [-0.008, 0.128, -9.792], [-9.999, 2.813, -8.055], [-5.982, 2.825, -8.044], [-2.025, 2.798, -8.053], [-14.017, 2.84, -8.013], [-4.004, 4.232, -8.016], [-7.997, 4.235, -7.968], [-11.995, 4.2, -7.927], [-0.013, 4.232, -7.932], [-14.008, 1.415, -6.004], [-10.006, 1.415, -6.004], [-6.004, 1.415, -6.004], [-2.001, 1.415, -6.004], [-12.007, 0.0, -6.004], [-8.005, 0.0, -6.004], [-4.002, 0.0, -6.004], [0.0, 0.0, -6.004], [-12.007, 4.245, -4.002], [-8.005, 4.245, -4.002], [-4.002, 4.245, -4.002], [0.0, 4.245, -4.002], [-10.006, 2.83, -4.002], [-6.004, 2.83, -4.002], [-2.001, 2.83, -4.002], [-14.008, 2.83, -4.002], [-10.006, 1.415, -2.001], [-6.004, 1.415, -2.001], [-2.001, 1.415, -2.001], [-14.008, 1.415, -2.001], [-8.005, 0.0, -2.001], [-4.002, 0.0, -2.001], [0.0, 0.0, -2.001], [-12.007, 0.0, -2.001], [-8.005, 4.245, 0.0], [-4.002, 4.245, 0.0], [0.0, 4.245, 0.0], [-12.007, 4.245, 0.0], [-6.004, 2.83, 0.0], [-2.001, 2.83, 0.0], [-14.008, 2.83, 0.0], [-10.006, 2.83, 0.0], [-6.004, 1.415, 2.001], [-2.001, 1.415, 2.001], [-14.008, 1.415, 2.001], [-10.006, 1.415, 2.001], [-4.002, 0.0, 2.001], [0.0, 0.0, 2.001], [-12.007, 0.0, 2.001], [-8.005, 0.0, 2.001], [-4.002, 4.245, 4.002], [0.0, 4.245, 4.002], [-12.007, 4.245, 4.002], [-8.005, 4.245, 4.002], [-2.001, 2.83, 4.002], [-14.008, 2.83, 4.002], [-10.006, 2.83, 4.002], [-6.004, 2.83, 4.002], [-2.001, 1.415, 6.004], [-14.008, 1.415, 6.004], [-10.006, 1.415, 6.004], [-6.004, 1.415, 6.004], [0.0, 0.0, 6.004], [-12.007, 0.0, 6.004], [-8.005, 0.0, 6.004], [-4.002, 0.0, 6.004], [-0.007, 4.242, 7.998], [-3.989, 4.227, 7.987], [-12.01, 4.221, 7.996], [-8.017, 4.247, 8.011], [-14.032, 2.842, 7.998], [-5.997, 2.846, 7.991], [-10.008, 2.824, 8.016], [-1.992, 2.771, 8.043], [-12.04, 5.767, 9.822], [-3.914, 5.734, 9.887], [-0.07, 5.683, 9.958], [-8.008, 5.686, 9.971], [-5.991, 1.41, 9.994], [-14.044, 1.475, 10.048], [-1.987, 1.478, 10.094], [-10.012, 1.464, 10.094], [-3.915, 4.357, 11.956], [-0.062, 4.281, 12.026], [-12.063, 1.736, 12.044], [-8.011, 4.279, 12.008], [-12.129, 4.561, 12.142], [-5.949, 2.613, 12.104], [-14.936, 1.875, 14.085], [-1.843, 4.468, 14.1], [-9.862, 4.659, 14.062], [-9.812, 1.798, 14.254], [-4.678, 0.354, 14.094], [-7.216, 0.372, 14.154], [-14.709, 4.643, 14.285], [-2.143, 1.654, 14.149], [-4.604, 3.129, 14.263], [-12.32, 0.508, 14.429], [-7.172, 3.124, 14.364], [-12.312, 3.089, 14.465], [-8.604, 0.401, 16.422], [-5.873, 4.586, 16.33], [-5.866, 1.661, 16.39], [-0.518, 1.75, 16.459], [-3.192, 0.218, 16.401], [-8.763, 3.255, 16.457], [-13.953, 0.454, 16.535], [-13.95, 3.148, 16.554], [-3.093, 3.151, 16.504], [-0.458, 4.563, 16.568], [-11.31, 4.678, 16.564], [-11.214, 1.808, 16.708], [-7.061, 0.183, 18.84], [-6.921, 3.052, 18.688], [-9.609, 1.827, 18.914], [-12.311, 0.493, 18.957], [-9.699, 4.719, 18.786], [-12.272, 3.324, 18.956], [-15.018, 1.76, 18.884], [-1.618, 0.349, 18.77], [-14.915, 4.63, 18.9], [-1.579, 3.152, 18.85], [-4.291, 1.716, 18.777], [-4.3, 4.551, 18.72], [-8.734, 0.684, 21.36], [-8.528, 3.469, 20.957], [-11.19, 2.115, 21.285], [-13.812, 0.268, 21.212], [-11.181, 4.854, 21.226], [-13.915, 3.182, 21.1], [-0.646, 1.756, 21.265], [-3.268, 0.322, 21.023], [-0.562, 4.584, 21.143], [-3.223, 3.13, 21.094], [-5.952, 1.496, 21.01], [-5.886, 4.306, 20.96]]}, "structure_relaxed_in_r2scan": {"lattice_angstrom": [[0.0, 5.66, 0.0], [-16.009, 0.0, 0.0], [-5.176, 2.371, 39.217]], "species": ["Ti", "Ti", "Ti", "Ti", "Ti", "Ti", "Ti", "Ti", "Ti", "Ti", "Ti", "Ti", "Ti", "Ti", "Te", "Ti", "Ti", "Ti", "Ti", "Ti", "Ti", "Ti", "Ti", "Te", "Te", "Te", "Te", "Te", "Te", "Te", "Te", "Be", "Be", "Be", "Be", "Be", "Be", "Be", "Be", "Te", "Te", "Te", "Te", "Te", "Te", "Te", "Te", "Be", "Be", "Be", "Be", "Te", "Te", "Te", "Te", "Be", "Be", "Be", "Be", "Te", "Te", "Te", "Te", "Be", "Be", "Be", "Be", "Te", "Te", "Te", "Te", "Be", "Be", "Be", "Be", "Te", "Te", "Te", "Te", "Be", "Be", "Be", "Be", "Te", "Te", "Te", "Te", "Be", "Be", "Be", "Be", "Te", "Te", "Te", "Te", "Be", "Be", "Be", "Be", "Te", "Te", "Te", "Te", "Be", "Be", "Be", "Be", "Be", "Be", "Be", "Be", "Te", "Te", "Te", "Te", "Te", "Te", "Ti", "Te", "Te", "Be", "Ti", "Ti", "Ti", "Ti", "Ti", "Ti", "Ti", "Te", "Ti", "Ti", "Ti", "Ti", "Ti", "Ti", "Ti", "Ti", "Ti", "Ti", "Ti", "Ti", "Ti", "Ti", "Ti", "Ti", "Ti", "Ti", "Ti", "Ti", "Ti", "Ti", "Ti", "Ti", "Ti", "Ti", "Ti", "Ti", "Ti", "Ti", "Ti", "Ti", "Ti", "Ti", "Ti", "Ti", "Ti", "Ti", "Ti", "Ti"], "cartesian_positions_angstrom": [[-9.605, 5.114, -16.032], [-15.217, 2.116, -16.073], [-1.975, 2.918, -15.996], [-2.141, 0.118, -16.045], [-6.821, 4.179, -15.693], [-12.839, 3.51, -15.78], [-15.321, 4.862, -15.82], [-10.315, 2.112, -15.627], [-7.523, 1.48, -15.597], [-12.842, 0.781, -15.714], [-4.815, 1.404, -15.706], [-4.154, 4.247, -15.087], [-11.292, 4.866, -14.092], [-8.906, 3.479, -13.932], [-0.683, 1.326, -13.891], [-1.357, 4.205, -13.791], [-6.007, 5.71, -13.534], [-9.091, 0.654, -13.551], [-6.038, 2.7, -13.414], [-3.385, 1.443, -13.465], [-14.242, 3.063, -13.415], [-14.185, 5.76, -13.36], [-11.73, 1.806, -13.142], [-3.755, 4.311, -12.27], [-7.754, 4.384, -11.762], [-12.24, 4.265, -11.75], [-15.921, 4.251, -11.586], [-5.961, 1.475, -10.156], [-10.059, 1.429, -10.193], [-2.031, 1.44, -10.092], [-14.013, 1.426, -10.04], [-3.986, 5.739, -9.893], [-7.985, 5.814, -9.837], [-12.038, 5.719, -9.776], [-0.02, 0.115, -9.761], [-10.006, 2.816, -8.066], [-5.989, 2.833, -8.051], [-2.026, 2.8, -8.041], [-14.017, 2.847, -8.013], [-4.008, 4.234, -8.009], [-8.007, 4.246, -7.98], [-12.0, 4.215, -7.928], [-0.022, 4.222, -7.916], [-14.008, 1.415, -6.004], [-10.006, 1.415, -6.004], [-6.004, 1.415, -6.004], [-2.001, 1.415, -6.004], [-12.007, 0.0, -6.004], [-8.005, 0.0, -6.004], [-4.002, 0.0, -6.004], [0.0, 0.0, -6.004], [-12.007, 4.245, -4.002], [-8.005, 4.245, -4.002], [-4.002, 4.245, -4.002], [0.0, 4.245, -4.002], [-10.006, 2.83, -4.002], [-6.004, 2.83, -4.002], [-2.001, 2.83, -4.002], [-14.008, 2.83, -4.002], [-10.006, 1.415, -2.001], [-6.004, 1.415, -2.001], [-2.001, 1.415, -2.001], [-14.008, 1.415, -2.001], [-8.005, 0.0, -2.001], [-4.002, 0.0, -2.001], [0.0, 0.0, -2.001], [-12.007, 0.0, -2.001], [-8.005, 4.245, 0.0], [-4.002, 4.245, 0.0], [0.0, 4.245, 0.0], [-12.007, 4.245, 0.0], [-6.004, 2.83, 0.0], [-2.001, 2.83, 0.0], [-14.008, 2.83, 0.0], [-10.006, 2.83, 0.0], [-6.004, 1.415, 2.001], [-2.001, 1.415, 2.001], [-14.008, 1.415, 2.001], [-10.006, 1.415, 2.001], [-4.002, 0.0, 2.001], [0.0, 0.0, 2.001], [-12.007, 0.0, 2.001], [-8.005, 0.0, 2.001], [-4.002, 4.245, 4.002], [0.0, 4.245, 4.002], [-12.007, 4.245, 4.002], [-8.005, 4.245, 4.002], [-2.001, 2.83, 4.002], [-14.008, 2.83, 4.002], [-10.006, 2.83, 4.002], [-6.004, 2.83, 4.002], [-2.001, 1.415, 6.004], [-14.008, 1.415, 6.004], [-10.006, 1.415, 6.004], [-6.004, 1.415, 6.004], [0.0, 0.0, 6.004], [-12.007, 0.0, 6.004], [-8.005, 0.0, 6.004], [-4.002, 0.0, 6.004], [-0.014, 4.232, 8.001], [-4.001, 4.22, 7.988], [-12.016, 4.224, 7.993], [-8.014, 4.244, 8.005], [-14.036, 2.842, 7.996], [-6.005, 2.834, 8.004], [-10.009, 2.84, 7.998], [-1.998, 2.766, 8.047], [-12.03, 5.773, 9.806], [-3.951, 5.722, 9.897], [-0.07, 5.651, 9.977], [-8.021, 5.666, 9.974], [-6.022, 1.403, 10.014], [-14.054, 1.456, 10.027], [-1.994, 1.438, 10.071], [-10.006, 1.466, 10.042], [-3.954, 4.282, 11.927], [-0.059, 4.259, 12.07], [-12.056, 1.772, 11.989], [-8.084, 4.249, 12.04], [-12.086, 4.581, 12.154], [-6.008, 2.568, 12.162], [-14.812, 2.005, 14.146], [-1.856, 4.551, 14.165], [-9.829, 4.822, 14.185], [-9.718, 1.908, 14.213], [-4.527, 0.275, 14.114], [-7.123, 0.452, 14.032], [-14.74, 4.785, 14.331], [-2.106, 1.714, 14.115], [-4.618, 3.079, 14.281], [-12.283, 0.605, 14.356], [-7.219, 3.162, 14.465], [-12.205, 3.266, 14.539], [-8.473, 0.493, 16.387], [-5.824, 4.636, 16.311], [-5.813, 1.66, 16.347], [-0.475, 1.652, 16.448], [-3.161, 0.264, 16.408], [-8.877, 3.354, 16.52], [-13.89, 0.473, 16.542], [-13.976, 3.178, 16.571], [-3.038, 3.156, 16.505], [-0.462, 4.493, 16.545], [-11.303, 4.802, 16.601], [-11.168, 1.817, 16.638], [-7.128, 0.271, 18.87], [-6.852, 3.106, 18.574], [-9.644, 1.773, 18.911], [-12.326, 0.559, 18.987], [-9.698, 4.772, 18.866], [-12.196, 3.335, 18.881], [-15.014, 1.771, 18.943], [-1.573, 0.324, 18.764], [-14.869, 4.702, 18.89], [-1.48, 3.098, 18.784], [-4.278, 1.663, 18.739], [-4.199, 4.537, 18.662], [-8.846, 0.574, 21.348], [-8.48, 3.346, 20.816], [-11.213, 2.138, 21.258], [-13.896, 0.265, 21.278], [-11.325, 4.823, 21.22], [-13.897, 3.215, 21.023], [-0.761, 1.647, 21.25], [-3.284, 0.245, 21.008], [-0.601, 4.478, 21.081], [-3.274, 3.056, 21.008], [-6.047, 1.634, 20.936], [-5.926, 4.411, 20.884]]}}], "notes_on_the_results": {"notes": ["in cells 1, 2, 3 and 4 the two interfaces together are rich in the semiconductor's anions, as the search could choose among a face's endings and add atoms; a real contact with fewer to draw on could have another barrier", "in 3 of its 4 cells the two crystals have mixed, so the interface isn't abrupt: the barrier there is that of the mixed layer found, and not of the contact's own crystal and face, and the interface energy includes the heat of that reaction, as far as this thin cell and short search let it go", "the search could add or remove atoms at the chemical potentials given, as if from a reservoir, and the interface energy includes what that gained; had the two crystals been their only source, with pure elements left over, the same cells would give 0.49 J/m², or less if those elements reacted in turn", "in cell 3 the thin contact has sheared, changed its structure or lost its order, as most atoms in its middle have left its crystal's sites, and the interface energy includes what that gained"]}, "run_times": ["structure search with the learned potential PET-MAD, 7 runs (169 to 216 atoms): 502 to 1,402 s each on 16 vCPUs (AMD EPYC, Intel Xeon).", "r²SCAN relaxation in our DFT code, 4 runs (169 to 185 atoms): 487 to 1,149 s each on 16 vCPUs (Intel Xeon).", "r²SCAN single point in our DFT code (185 atoms): 351 s on 60 vCPUs (AMD EPYC).", "r²SCAN single point in our DFT code, 3 runs (169 to 183 atoms): 185 to 284 s each on 60 vCPUs (AMD EPYC)."]}